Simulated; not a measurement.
{"step": "SiH3N(CH3)2* → N(CH3)2* + SiH3*", "face": "TiSi(210)", "about": "Part of a network of reactions for the thermal atomic layer deposition of TiSi on itself. The slab was cut from the crystal at rev-vdW-DF2's lattice (a = 6.520, b = 3.632, c = 4.994 Å), and is 8.2 Å thick, with its lowest 56% of atoms held and Si outermost. In rev-vdW-DF2 it had the lowest surface energy of 38 endings of 9 low-index faces that aren't polar, each in its smallest cell, at chemical potentials midway between those of the film's equilibria with its two neighbouring solids. In rev-vdW-DF2's tests of this slab with Cl, CO and an adatom, a finer k-mesh than the energies' moved an energy of adsorption by up to 0.005 eV (0.3%), a wider cell (where the site was the same) by 0.006 eV (0.4%), and more held layers by 0.03 eV (1.6%), where the percentages are of those energies' mean size.", "method": "Plane-wave PAW DFT in our DFT code. rev-vdW-DF2 made the structures and vibrations, from starts that learned potentials proposed, and r²SCAN+rVV10, optB88-vdW and RPBE are single points on those structures. optB88-vdW is close kin to rev-vdW-DF2, so their agreement shows little, and RPBE has no dispersion, so it binds large fragments too weakly. A star marks what is adsorbed. Each fragment is alone in its cell on a clean face, where a film that grows is crowded and rough. Energies are electronic, with no zero-point energy unless they say so. The slab is Ti32Si32, with its lowest 36 atoms held, in a cell of 0.97 nm² by 25 Å, with a dipole correction. Its k-mesh is 2×2 shifted for structures and 3×3 shifted for energies, which are extrapolated from a Gaussian smearing of 0.2 eV. Each energy had a search for lower electronic states. rev-vdW-DF2's also tested for a magnet, and the other methods have spin only where it found one. Wavenumbers are with the slab held still, so by the reduced mass the stretch of a bond to one of its atoms is too low, by up to about half where that atom is much the lighter. Reactants and products are each at their lowest found, and apart, from runs that aren't among those timed here. For a metal complex that any cycle doses, a whole silane, H2, O2, O3 and N2O, that is only among the forms in which it lands from the gas. Free molecules and solids were relaxed in rev-vdW-DF2 too, in cells and meshes of their own, and each method has one cutoff for them and the slab. Atoms count as bonded within 1.22 times the sum of their covalent radii plus 0.1 Å, and hollows of different stacking aren't told apart.", "search": "The learned potential PET-MAD began 18 scans and 40 guesses with the bonds half made, and refined the lowest, which it also tried at 24 other places. Another learned potential climbed from 32 copies of the lowest tops. DFT tried 4 of the lowest paths, and a lower one may exist. Moves between sites and conformers are taken to be faster than the step. One calculator jumped between all these structures, which is the likely cause of any warning on its trajectory's energy.", "known_errors": ["Against 15 barriers of small molecules on Ru, Rh, Ir and NiAl, derived from measurements (three are those of functionals that match molecular beams, one of them RPBE), the mean absolute error was 0.41 eV (46% of the mean size) in rev-vdW-DF2, 0.50 (55%) in r²SCAN+rVV10, 0.35 (39%) in optB88-vdW and 0.16 (18%) in RPBE. On average rev-vdW-DF2 put the 7 from the gas 0.56 eV (77%) too low, the 5 splittings on the surface 0.29 eV (31%) too low and the 3 recombinations 0.28 eV (22%) too high. In rev-vdW-DF2, 29 differences between them of over 0.2 eV (0.87 on average) were 58% off, and 86% had the right sign. So rev-vdW-DF2 missed our pass mark (0.2 eV and 25%, with differences under 50% off and 85% right in sign). RPBE met it. Trends between faces are barely tested. No measured case had a halogen, a precursor or a large ligand, or was on Mo or a silicide.", "A random 162 steps were searched again on PET-MAD alone, about three times as hard and from another seed. In rev-vdW-DF2 its top was over 0.1 eV lower (about 14% of a typical barrier) in 24, and that much higher in 11. Only 10 of the lower ones were converged saddles that lead to the products, and those were at most 0.5 eV lower.", "As a test of the program alone, VASP made r²SCAN+rVV10 single points on the same structures for 1099 steps of smaller fragments without spin. Its barriers differed from our DFT code's by a mean 0.004 eV (0.6% of their mean size), and by at most 0.03."], "outcome": "The top is a saddle that was converged on DFT's forces, with a negative curvature along its mode. DFT relaxations from its two sides gave the structures before and after it. Those could stop at 0.05 eV/Å, so either may be a shelf and no true minimum.", "top_above_the_reactants_eV": {"rev-vdW-DF2": 0.58, "r²SCAN+rVV10": 0.63, "optB88-vdW": 0.56, "RPBE": 0.58, "range": "0.07 eV, 12% of their mean size (0.07 eV without RPBE)"}, "top_above_the_free_molecule_eV": {"rev-vdW-DF2": -1.07, "r²SCAN+rVV10": -1.09, "optB88-vdW": -1.04, "RPBE": 0.16, "range": "1.25 eV, 149% of their mean size (0.05 eV without RPBE)", "signs": "differ, but only by RPBE's"}, "reaction_energy_eV": {"rev-vdW-DF2": 0.11, "r²SCAN+rVV10": 0.13, "optB88-vdW": 0.16, "RPBE": 0.12, "range": "0.05 eV, 38% of their mean size (0.05 eV without RPBE)", "signs": "agree"}, "rates": {"about": "By transition-state theory, at kT/h over the highest in free energy of the top and the two sides, with no tunnelling, diffusion or count of equivalent paths. Where two fragments meet, a constant is per site, and is to be multiplied by both coverages. The adsorbate's atoms vibrate harmonically on a rigid slab, with imaginary modes and those under 50 cm⁻¹ raised to that, which understates the entropy of what is loosely bound.", "°C": [200, 300, 400], "forward": {"rev-vdW-DF2_zero_point_change_to_the_top_eV": -0.07, "rev-vdW-DF2_prefactor_over_the_top_at_300_°C_per_s": "9.4e+12", "log10_rate_constant_per_s": {"rev-vdW-DF2": [7.5, 8.5, 9.2], "r²SCAN+rVV10": [7.0, 8.1, 8.8], "optB88-vdW": [7.7, 8.6, 9.3], "RPBE": [7.5, 8.5, 9.2], "range": [0.7, 0.5, 0.5], "range_without_RPBE": [0.7, 0.5, 0.5]}}, "backward": {"rev-vdW-DF2_zero_point_change_to_the_top_eV": -0.01, "rev-vdW-DF2_prefactor_over_the_top_at_300_°C_per_s": "6.0e+12", "log10_rate_constant_per_s": {"rev-vdW-DF2": [7.9, 8.8, 9.4], "r²SCAN+rVV10": [7.6, 8.5, 9.2], "optB88-vdW": [8.6, 9.3, 9.9], "RPBE": [8.0, 8.9, 9.4], "range": [1.0, 0.8, 0.7], "range_without_RPBE": [1.0, 0.8, 0.7]}}, "from_the_gas": {"about": "Of an ideal gas that is trapped at every collision, and then either leaves or takes this step, on 15 sites a nm².", "collisions_per_site_and_s_at_10_Pa": [9300.0, 8500.0, 7800.0], "log10_chance_per_collision": {"rev-vdW-DF2": [0.0, 0.0, 0.0], "r²SCAN+rVV10": [0.0, 0.0, 0.0], "optB88-vdW": [0.0, 0.0, 0.0], "RPBE": [-7.6, -7.2, -6.9], "range": [7.6, 7.2, 6.9], "range_without_RPBE": [0.0, 0.0, 0.0]}}}, "in_rev-vdW-DF2": {"apart": {"SiH3N(CH3)2*": "N to 1 Ti; Si to 1 Si and 2 Ti; H to 1 Ti", "N(CH3)2*": "N to 1 Si and 1 Ti", "SiH3*": "Si to 1 Si and 2 Ti; H to 1 Ti (×2)"}, "along_the_path": {"before": {"eV_against_the_top_on_the_structures_mesh": -0.16, "parting_N5–Si10_Å": 1.94, "bonded": "N to 1 Ti; Si to 1 Si and 2 Ti; H to 1 Ti (×2)"}, "top": {"eV_against_the_top_on_the_structures_mesh": 0.0, "parting_N5–Si10_Å": 2.41, "bonded": "N to 1 Ti; Si to 1 Si and 2 Ti; H to 1 Ti (×2)"}, "after": {"eV_against_the_top_on_the_structures_mesh": -0.39, "parting_N5–Si10_Å": 3.59, "bonded": "N to 1 Ti; Si to 1 Si and 2 Ti; H to 1 Ti (×2)"}}, "at_the_top": {"bonds_to_the_slab_Å": {"N5–Ti(s)": [2.08], "Si10–Si(s)": [2.27], "Si10–Ti(s)": [2.76, 2.88], "H12–Ti(s)": [1.94], "H13–Ti(s)": [2.02]}, "own_bonds_Å": {"C1–N5": 1.46, "N5–C6": 1.47, "Si10–H11": 1.49, "Si10–H12": 1.65, "Si10–H13": 1.56}, "bader_charge_e": -0.81, "bader_charges_e": {"C1": 0.32, "N5": -1.15, "C6": 0.3, "Si10": 1.66}, "work_function_eV": {"clean": 4.59, "with_it": 4.2}, "d_band_centre_of_the_bonded_atoms_when_clean_eV": 1.03, "largest_move_of_a_slab_atom_Å": 0.33, "wavenumbers_cm-1": "232i 66 107 138 180 196 235 245 270 292 355 466 478 559 706 760 896 1022 1061 1083 1100 1105 1196 1222 1378 1400 1414 1428 1430 1431 1447 1711 2113 2860 2865 2907 2918 2968 2991", "structure_Å": "C1 0.00 0.00 2.74; H2 -0.76 -0.75 3.04; H3 -0.51 0.81 2.20; H4 0.44 0.42 3.67; N5 1.04 -0.60 1.91; C6 1.77 -1.60 2.70; H7 2.15 -1.16 3.64; H8 1.11 -2.45 2.98; H9 2.62 -2.01 2.13; Si10 2.62 1.19 1.58; H11 2.74 1.03 3.07; H12 3.85 2.28 1.52; H13 1.41 2.11 1.22; Ti(s) 0.81 -1.13 -0.09; Ti(s) 1.46 1.98 -0.79; Ti(s) 4.59 2.16 -0.28; Si(s) 3.12 -0.08 -0.22"}}, "run_times": ["a search for a fragment's poses with the learned potential PET-MAD (77 atoms): 619 s on 16 vCPUs (AMD EPYC).", "a search for a step's saddles with the learned potential PET-MAD (77 atoms): 979 s on 16 vCPUs (Intel Xeon).", "rev-vdW-DF2 search for a saddle and its ends in our DFT code, with the learned potential PET-MAD choosing the steps, 2 runs (77 atoms): 259 to 829 s each on 16 vCPUs (AMD EPYC, Intel Xeon).", "rev-vdW-DF2 relaxation of a slab in our DFT code (64 atoms): 52 s on 16 vCPUs (Intel Xeon).", "rev-vdW-DF2 single point on a slab in our DFT code, with a search for lower electronic states, 3 runs (64 to 77 atoms): 60 to 540 s each on 16 vCPUs (AMD EPYC, Intel Xeon).", "r²SCAN+rVV10 single point on a slab in our DFT code, with a search for lower electronic states, 2 runs (64 to 77 atoms): 111 to 346 s each on 16 vCPUs (AMD EPYC, Intel Xeon).", "optB88-vdW single point on a slab in our DFT code, with a search for lower electronic states, 2 runs (64 to 77 atoms): 72 to 158 s each on 16 vCPUs (Intel Xeon).", "RPBE single point on a slab in our DFT code, with a search for lower electronic states, 2 runs (64 to 77 atoms): 27 to 32 s each on 16 vCPUs (AMD EPYC, Intel Xeon).", "searches for saddles and their ends with a learned potential, and not DFT (77 atoms): 19 s on one shared H100.", "rev-vdW-DF2 force constants of an adsorbate by finite differences in our DFT code, 3 runs (77 atoms): 234 to 442 s each on 16 vCPUs (AMD EPYC, Intel Xeon)."]}